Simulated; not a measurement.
{"formula": "Ru3PtAl4", "space_group": "Pmmm", "property": "Bader charges", "method": {"name": "r²SCAN, with Bader's analysis of the density", "program": "our DFT code", "known_error": "In our tests on over 100 crystals, our DFT code's and VASP's mean charges of an element differed by 0.01 e in the median, and by about 0.3 e at most, in perchlorates, where our DFT code's match a calculation with all the electrons."}, "notes": ["Sites are numbered by element in the order of the structure's list, and are given only where an element's atoms differ by 0.05 e or more.", "A Bader charge is not an oxidation state: in a salt it's usually smaller, and in an alloy it also counts how the atoms share the space.", "Our own script averages the atoms' charges, and gives any maximum of the density on a bond between two like atoms of a non-metal or metalloid to those atoms.", "Electrons between the atoms, as in an electride, count as an atom's unless the density has a maximum there.", "The values leave out spin–orbit coupling."], "values": {"mean_charges_e": {"Ru": -2.09, "Pt": -2.14, "Al": 2.1}, "charges_of_unlike_sites_e": {"Ru1": -2.29, "Ru2": -1.99, "Al1": 2.05, "Al2": 2.17, "Al3": 2.1}, "mean_basin_volumes_Å3": {"Ru": 21.8, "Pt": 22.7, "Al": 4.9}}, "structure": {"cell": {"a": 3.038, "b": 4.2, "c": 8.421}, "sites": [["Ru", "1a", 0, 0, 0], ["Ru", "2r", 0, 0.5, 0.2555], ["Pt", "1c", 0, 0, 0.5], ["Al", "1f", 0.5, 0.5, 0], ["Al", "1h", 0.5, 0.5, 0.5], ["Al", "2s", 0.5, 0, 0.2412]], "relaxed_in": "r²SCAN", "starting_structure": "a calculated one from the Alexandria database"}, "ground_state": {"method": "r²SCAN", "program": "our DFT code", "energy_above_hull_meV_per_atom": 23, "magnetic_order": "none"}, "notes_on_the_results": {"notes": ["The remaining notes are on the crystal's structure and ground state.", "The crystal lies 23 meV per atom above another structure of this formula, one built by analogy with a form of Sc₄Ru₃Pt, in space group R-3m."]}, "run_times": {"this_property": ["Our DFT code, r²SCAN single point with Bader charges (8 atoms, 800 k-points): 27 s on 4 vCPUs (AMD EPYC)."]}}